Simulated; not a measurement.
{"series": "Ions by the loss of X from Zr(NCMe)X4, in the gas", "what_changes": "the ligand X", "about": "These values are gathered from the members' own records, and the series may have further members that aren't given here. A pair of members is compared in the methods that have both. The methods disagree on it if two put it in opposite orders, each by more than any stated margin, and it's otherwise too close to tell if one is within that margin. Signs are counted likewise. A percentage is null where the mean size is within the margin. Agreement between methods doesn't show that they're right.", "quantities": [{"quantity": "the threshold at 0 K of dissociative attachment, with the electron on what is lost, in eV", "methods_and_checks": ["A threshold is the least energy that an electron has to bring for the parts at rest, with no barrier or resonance calculated, and a negative one means that the step gives out energy. Single points in PySCF, in a triple-zeta basis with diffuse functions (quadruple zeta for CCSD(T)), on ωB97X-D3(BJ) structures, with a shared spin–orbit shift and, unless the value is vertical, zero-point energy. A member may never have been made. Each ion has the lowest form that any start reached. Other isomers weren't searched for, and may lie lower. Thresholds of attachment aren't checked against measurements."], "members": [{"member": "e⁻ + ZrF4(NCMe) → ZrF3(NCMe) + F⁻ (X = F)", "note": "ZrF3(NCMe) has 1 further Zr–C contact at a bonding distance (2.33 Å).", "ωB97M-V": 3.04, "PBE0-D3(BJ)": 2.83, "r²SCAN-D4": 2.87, "B2GP-PLYP-D3(BJ)": 3.05, "CCSD(T)": 3.12}, {"member": "e⁻ + ZrCl4(NCMe) → ZrCl3(NCMe) + Cl⁻ (X = Cl)", "note": "ZrCl3(NCMe) has 1 further Zr–C contact at a bonding distance (2.30 Å).", "ωB97M-V": 0.93, "PBE0-D3(BJ)": 0.79, "r²SCAN-D4": 0.76, "B2GP-PLYP-D3(BJ)": 1.05, "CCSD(T)": 1.03}, {"member": "e⁻ + Zr(OMe)4(NCMe) → Zr(OMe)3(NCMe) + OCH3⁻ (X = OMe, methoxo)", "note": "Zr(OMe)3(NCMe) has 1 further Zr–C contact at a bonding distance (2.37 Å).", "ωB97M-V": 2.7, "PBE0-D3(BJ)": 2.46, "r²SCAN-D4": 2.43, "B2GP-PLYP-D3(BJ)": 2.75}], "agreement": {"margin": 0.05, "all methods": {"on_each_member's_sign": {"agree": 3, "disagree": 0}, "on_each_pair's_order": {"agree": 3, "disagree": 0}}, "PBE0-D3(BJ) against ωB97M-V": {"on_each_member's_sign": {"agree": 3, "disagree": 0}, "on_each_pair's_order": {"agree": 3, "disagree": 0}, "mean_difference": -0.197, "mean_absolute_difference_as_percent_of_the_mean_size": 8.8, "mean_absolute_difference_in_changes_between_members_as_percent_of_their_mean_size": 4.7}, "r²SCAN-D4 against ωB97M-V": {"on_each_member's_sign": {"agree": 3, "disagree": 0}, "on_each_pair's_order": {"agree": 3, "disagree": 0}, "mean_difference": -0.203, "mean_absolute_difference_as_percent_of_the_mean_size": 9.1, "mean_absolute_difference_in_changes_between_members_as_percent_of_their_mean_size": 4.7}, "B2GP-PLYP-D3(BJ) against ωB97M-V": {"on_each_member's_sign": {"agree": 3, "disagree": 0}, "on_each_pair's_order": {"agree": 3, "disagree": 0}, "mean_difference": 0.06, "mean_absolute_difference_as_percent_of_the_mean_size": 2.7, "mean_absolute_difference_in_changes_between_members_as_percent_of_their_mean_size": 5.2}, "CCSD(T) against ωB97M-V": {"on_each_member's_sign": {"agree": 2, "disagree": 0}, "on_each_pair's_order": {"agree": 1, "disagree": 0}, "mean_difference": 0.09, "mean_absolute_difference_as_percent_of_the_mean_size": 4.5, "mean_absolute_difference_in_changes_between_members_as_percent_of_their_mean_size": 0.9}}}, {"quantity": "the threshold at 0 K of dissociative ionisation, in eV", "methods_and_checks": ["A threshold is the least energy that an electron has to bring for the parts at rest, with no barrier or resonance calculated, and a negative one means that the step gives out energy. Single points in PySCF, in a triple-zeta basis with diffuse functions (quadruple zeta for CCSD(T)), on ωB97X-D3(BJ) structures, with a shared spin–orbit shift and, unless the value is vertical, zero-point energy. A member may never have been made. Each ion has the lowest form that any start reached. Other isomers weren't searched for, and may lie lower. The check that follows covers only the members that are marked as within it. On 16 measured thresholds of dissociative ionisation (of halomethanes, three hydrides and three carbonyls), ωB97M-V is off by a mean of 0.25 eV (2.1%), which passes the limit of 3% that was set beforehand, as do its trends."], "members": [{"member": "e⁻ + ZrF4(NCMe) → ZrF3(NCMe)⁺ + F + 2 e⁻ (X = F)", "ωB97M-V": 12.27, "PBE0-D3(BJ)": 12.1, "r²SCAN-D4": 12.23, "B2GP-PLYP-D3(BJ)": 12.29, "CCSD(T)": 12.39}, {"member": "e⁻ + ZrCl4(NCMe) → ZrCl3(NCMe)⁺ + Cl + 2 e⁻ (X = Cl)", "ωB97M-V": 10.56, "PBE0-D3(BJ)": 10.47, "r²SCAN-D4": 10.52, "B2GP-PLYP-D3(BJ)": 10.56, "CCSD(T)": 10.59}, {"member": "e⁻ + Zr(OMe)4(NCMe) → Zr(OMe)3(NCMe)⁺ + OCH3 + 2 e⁻ (X = OMe, methoxo)", "ωB97M-V": 8.74, "PBE0-D3(BJ)": 8.55, "r²SCAN-D4": 8.55, "B2GP-PLYP-D3(BJ)": 8.74}], "agreement": {"margin": 0.05, "all methods": {"on_each_member's_sign": {"agree": 3, "disagree": 0}, "on_each_pair's_order": {"agree": 3, "disagree": 0}}, "PBE0-D3(BJ) against ωB97M-V": {"on_each_member's_sign": {"agree": 3, "disagree": 0}, "on_each_pair's_order": {"agree": 3, "disagree": 0}, "mean_difference": -0.15, "mean_absolute_difference_as_percent_of_the_mean_size": 1.4, "mean_absolute_difference_in_changes_between_members_as_percent_of_their_mean_size": 2.8}, "r²SCAN-D4 against ωB97M-V": {"on_each_member's_sign": {"agree": 3, "disagree": 0}, "on_each_pair's_order": {"agree": 3, "disagree": 0}, "mean_difference": -0.09, "mean_absolute_difference_as_percent_of_the_mean_size": 0.9, "mean_absolute_difference_in_changes_between_members_as_percent_of_their_mean_size": 4.2}, "B2GP-PLYP-D3(BJ) against ωB97M-V": {"on_each_member's_sign": {"agree": 3, "disagree": 0}, "on_each_pair's_order": {"agree": 3, "disagree": 0}, "mean_difference": 0.00667, "mean_absolute_difference_as_percent_of_the_mean_size": 0.1, "mean_absolute_difference_in_changes_between_members_as_percent_of_their_mean_size": 0.6}, "CCSD(T) against ωB97M-V": {"on_each_member's_sign": {"agree": 2, "disagree": 0}, "on_each_pair's_order": {"agree": 1, "disagree": 0}, "mean_difference": 0.075, "mean_absolute_difference_as_percent_of_the_mean_size": 0.7, "mean_absolute_difference_in_changes_between_members_as_percent_of_their_mean_size": 5.3}}}, {"quantity": "the threshold at 0 K of dissociative attachment, with the electron on what remains, in eV", "methods_and_checks": ["A threshold is the least energy that an electron has to bring for the parts at rest, with no barrier or resonance calculated, and a negative one means that the step gives out energy. Single points in PySCF, in a triple-zeta basis with diffuse functions (quadruple zeta for CCSD(T)), on ωB97X-D3(BJ) structures, with a shared spin–orbit shift and, unless the value is vertical, zero-point energy. A member may never have been made. Each ion has the lowest form that any start reached. Other isomers weren't searched for, and may lie lower. Thresholds of attachment aren't checked against measurements."], "members": [{"member": "e⁻ + ZrF4(NCMe) → ZrF3(NCMe)⁻ (rearranged) + F (X = F)", "note": "ZrF3(NCMe)⁻ has 1 stretched or broken C–C bond (3.92 Å) and 1 new Zr–C contact at a bonding distance (2.25 Å). So this value isn't comparable with an intact ion's.", "ωB97M-V": 3.38, "PBE0-D3(BJ)": 3.51, "r²SCAN-D4": 3.57, "B2GP-PLYP-D3(BJ)": 3.46, "CCSD(T)": 3.42}, {"member": "e⁻ + ZrCl4(NCMe) → ZrCl3(NCMe)⁻ (rearranged) + Cl (X = Cl)", "note": "ZrCl3(NCMe)⁻ has 1 stretched or broken C–C bond (3.78 Å) and 1 new Zr–C contact at a bonding distance (2.22 Å). So this value isn't comparable with an intact ion's. That form came from a start with a ligand already split, which anions with most other ligands didn't have.", "ωB97M-V": 1.43, "PBE0-D3(BJ)": 1.67, "r²SCAN-D4": 1.66, "B2GP-PLYP-D3(BJ)": 1.57, "CCSD(T)": 1.45}, {"member": "e⁻ + Zr(OMe)4(NCMe) → Zr(OMe)3(NCMe)⁻ (rearranged) + OCH3 (X = OMe, methoxo)", "note": "Zr(OMe)3(NCMe)⁻ has 1 stretched or broken C–C bond (3.96 Å) and 1 new Zr–C contact at a bonding distance (2.28 Å). So this value isn't comparable with an intact ion's. That form came from a start with a ligand already split, which anions with most other ligands didn't have.", "ωB97M-V": 1.74, "PBE0-D3(BJ)": 1.86, "r²SCAN-D4": 1.75, "B2GP-PLYP-D3(BJ)": 1.95}], "agreement": {"margin": 0.05, "all methods": {"on_each_member's_sign": {"agree": 3, "disagree": 0}, "on_each_pair's_order": {"agree": 3, "disagree": 0}}, "PBE0-D3(BJ) against ωB97M-V": {"on_each_member's_sign": {"agree": 3, "disagree": 0}, "on_each_pair's_order": {"agree": 3, "disagree": 0}, "mean_difference": 0.163, "mean_absolute_difference_as_percent_of_the_mean_size": 7.5, "mean_absolute_difference_in_changes_between_members_as_percent_of_their_mean_size": 6.2}, "r²SCAN-D4 against ωB97M-V": {"on_each_member's_sign": {"agree": 3, "disagree": 0}, "on_each_pair's_order": {"agree": 3, "disagree": 0}, "mean_difference": 0.143, "mean_absolute_difference_as_percent_of_the_mean_size": 6.6, "mean_absolute_difference_in_changes_between_members_as_percent_of_their_mean_size": 11.3}, "B2GP-PLYP-D3(BJ) against ωB97M-V": {"on_each_member's_sign": {"agree": 3, "disagree": 0}, "on_each_pair's_order": {"agree": 3, "disagree": 0}, "mean_difference": 0.143, "mean_absolute_difference_as_percent_of_the_mean_size": 6.6, "mean_absolute_difference_in_changes_between_members_as_percent_of_their_mean_size": 6.7}, "CCSD(T) against ωB97M-V": {"on_each_member's_sign": {"agree": 2, "disagree": 0}, "on_each_pair's_order": {"agree": 1, "disagree": 0}, "mean_difference": 0.03, "mean_absolute_difference_as_percent_of_the_mean_size": 1.2, "mean_absolute_difference_in_changes_between_members_as_percent_of_their_mean_size": 1.0}}}]}